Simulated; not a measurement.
{"formula": "PbAu2F8", "space_group": "I422", "property": "orbital make-up of the electronic states", "method": {"name": "r²SCAN, with Löwdin's projections of the states", "program": "our DFT code", "known_error": "In our tests on 61 crystals, our DFT code and VASP agreed within 0.05 eV on a centre and 1 point on a share nine times in ten, but another choice of orbitals often changes a share by 10 to 60% of itself, and typically moves a centre by 0.1 eV, or by 0.3 for an early metal's d and 0.7 for a metal's p."}, "notes": ["Our DFT code projects the states on free atoms' orbitals, made orthogonal by Löwdin's method, and our own script averages over energy, so counts and shares are approximate.", "A shell's centre is the mean energy of the middle 80% of its filled states, over all its element's atoms, and its marks are the means around their 10% and 90% points. Its count includes its share of the bonds, so a formally empty shell has one too.", "What a shell has below the lowest energy that is counted, as in the 2s bands of N, O and F, is left out, so its count can be short.", "Energies are from the valence-band top, and states are counted down to −12 eV, or −17 for Pb 6s. A shell may have gaps between its marks, so its centre is a mean and needn't be a level. Weight in a distant band can pull a mark far out, and the centre too.", "The shares of the highest filled and the lowest empty state are means over any states that are degenerate with them. Those within 0.3 eV can differ, since a flatter band nearby can outweigh that state.", "The rest of the states lies in shells that aren't named, such as most elements' outer s, or in no orbital, as between the atoms. Most metals' empty p shells aren't projected on, so their neighbours' counts and shares take in part of that weight.", "These states are calculated without spin–orbit coupling, which would split Au 5d and Pb 6p.", "The remaining notes are on the crystal's structure and ground state.", "In our tests on compounds of Rh, Ir, Pd, Pt or Au with oxygen or a halogen, the gap in r²SCAN was typically 30 to 50% narrower than HSE06's, which may itself be too wide."], "values": {"filled_shells": {"Pb 6s": {"electrons_per_atom": 1.9, "centre_eV": -4.29, "lower_mark_eV": -7.1, "upper_mark_eV": -0.3}, "Pb 6p": {"electrons_per_atom": 0.6, "centre_eV": -3.73, "lower_mark_eV": -6.1, "upper_mark_eV": -1.1}, "Au 5d": {"electrons_per_atom": 8.6, "centre_eV": -2.88, "lower_mark_eV": -5.9, "upper_mark_eV": -0.5}, "F 2p": {"electrons_per_atom": 5.5, "centre_eV": -3.06, "lower_mark_eV": -5.7, "upper_mark_eV": -0.8}}, "shares_within_0.3_eV_of_the_valence_band_top_percent": {"F 2p": 55, "Au 5d": 30, "Pb 6s": 14, "the rest": 2}, "shares_within_0.3_eV_of_the_conduction_band_bottom_percent": {"Au 5d": 49, "F 2p": 42, "Pb 6p": 4, "the rest": 5}, "shares_of_the_highest_filled_state_percent": {"F 2p": 55, "Au 5d": 23, "Pb 6s": 22, "the rest": 1}, "shares_of_the_lowest_empty_state_percent": {"Au 5d": 50, "F 2p": 38, "Pb 6p": 7, "the rest": 5}}, "structure": {"cell": {"a": 5.759, "c": 11.15}, "sites": [["Pb", "2a", 0, 0, 0], ["Au", "4d", 0, 0.5, 0.25], ["F", "16k", 0.1649, 0.326, 0.8719]], "relaxed_in": "r²SCAN", "starting_structure": "a calculated one from the Alexandria database"}, "ground_state": {"method": "r²SCAN", "program": "our DFT code", "energy_above_hull_meV_per_atom": 0, "magnetic_order": "none"}, "run_times": {"this_property": ["Our DFT code, r²SCAN single point with density of states (11 atoms, 5×5×5 k-mesh, 11×11×11 k-mesh for the density of states): 18 s on 16 vCPUs (Intel Xeon)."]}}